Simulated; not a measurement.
{"formula": "BaHfSeS2", "space_group": "P4/mmm", "property": "effective masses", "method": {"name": "r²SCAN+rVV10 without spin–orbit coupling or phonons, as the bare bands' conductivity masses, averaged over each edge's carriers at 300 K", "program": "The DFT code and BoltzTraP2 26.3.1", "known_error": "In our tests against HSE06 with spin–orbit coupling, r²SCAN's mean masses were 8% off for the electrons of 12 semiconductors and 13% off for the holes of nine, which were mostly too light."}, "notes": ["A carrier's mass is the harmonic mean over directions.", "The distance to the next band is the least at one k-point, among the states within 0.1 eV of the edge.", "The remaining notes are on the crystal's structure and ground state.", "With spin–orbit coupling a gap in r²SCAN+rVV10 is usually too narrow, so it needn't be nearer the real one than the gap without."], "caution": "The crystal's structure or ground state is in some doubt; see the notes after the results.", "structure": {"cell": {"a": 4.964, "c": 5.233}, "sites": [["Ba", "1a", 0, 0, 0], ["Hf", "1d", 0.5, 0.5, 0.5], ["Se", "1c", 0.5, 0.5, 0], ["S", "2e", 0, 0.5, 0.5]], "relaxed_in": "r²SCAN+rVV10", "starting_structure": "a calculated one from the Alexandria database"}, "values": {"electron_mass_mₑ": 0.26, "electron_masses_by_direction_mₑ": {"in the ab plane": 0.31, "along c": 0.19}, "electron_density_of_states_mass_mₑ": 0.72, "effective_density_of_conduction_states_at_300_K_per_cm3": 1.5e+19, "conduction_bottom_at": "Γ", "distance_to_the_next_conduction_band_eV": 0.0, "hole_mass_mₑ": 0.82, "hole_masses_by_direction_mₑ": {"in the ab plane": 0.61, "along c": 2.5}, "hole_density_of_states_mass_mₑ": 1.6, "effective_density_of_valence_states_at_300_K_per_cm3": 5.2e+19, "valence_top_at": "A", "distance_to_the_next_valence_band_eV": 0.01}, "ground_state": {"method": "r²SCAN+rVV10", "program": "dft", "energy_above_hull_meV_per_atom": 58, "magnetic_order": "none"}, "notes_on_the_results": {"notes": ["Two bands meet at the conduction bottom, to within 5 meV.", "The remaining notes are on the crystal's structure and ground state.", "At its size, the gap in r²SCAN+rVV10 is typically 20 to 40% too narrow, by our tests, and can be under half the real one."]}, "run_times": {"this_property": ["r²SCAN+rVV10 single point with band energies, 2 runs (5 atoms, 192 k-points): 11 s (bands at 216 k-points) and 12 s (bands at 50 k-points) on 4 vCPUs (AMD EPYC).", "r²SCAN+rVV10 single point with band energies, 4 runs (5 atoms, 192 k-points): from 6 s (bands at 243 k-points) to 9 s (bands at 320 k-points) on 16 vCPUs (AMD EPYC), summing to 28 s.", "BoltzTraP2, band interpolation and Boltzmann transport (5 atoms, 6 bands, 721 irreducible k-points): 33 s on 4 vCPUs (AMD EPYC).", "Together these used 11 vCPU-minutes."]}}